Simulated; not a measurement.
{"formula": "AuSb3S", "space_group": "P2_1/m", "property": "Mössbauer parameters", "of": {"nucleus": "121Sb"}, "method": {"name": "r²SCAN+rVV10", "program": "dft", "known_error": "In our tests its isomer shifts missed 16 measured ones by 0.5 mm/s on average, and its quadrupole couplings missed 83 measured ones of various elements, three of them Sb's, by 10% in the median."}, "notes": ["The parameters are for atoms at rest. Velocities are for the γ ray of 37.13 keV. The coupling is eQVzz, for the ground level's tabulated quadrupole moment Q of −543 mb (Stone, IAEA, INDC(NDS)-0833, 2021). A site's number counts its element's sites in the structure's order.", "The isomer shift is against InSb, from the density at the nucleus by a straight line that is fitted to the measured shifts of 16 sites. In our tests that line put InSb itself at +0.47 mm/s, and not at zero. How well it ranks similar crystals hasn't been tested.", "Spin–orbit coupling is left out, which can move the gradients at and beside Au and Sb. In our tests it moved some heavy elements' by next to nothing, and Bi's in Bi₂Se₃ by over half."], "values": {"sites": {"Sb1": {"isomer_shift_mm_per_s": -2.86, "quadrupole_coupling_mm_per_s": 15.45, "Vzz_1e21_V_per_m2": -35.2, "asymmetry": 0.44, "Vzz_axis": "at 88° to its shortest bond (to S)"}, "Sb2": {"isomer_shift_mm_per_s": -3.5, "quadrupole_coupling_mm_per_s": 2.32, "Vzz_1e21_V_per_m2": -5.3, "asymmetry": 0.49, "Vzz_axis": "towards a neighbouring Au"}, "Sb3": {"isomer_shift_mm_per_s": -3.15, "quadrupole_coupling_mm_per_s": -14.19, "Vzz_1e21_V_per_m2": 32.4, "asymmetry": 0.42, "Vzz_axis": "towards a neighbouring S"}}, "mean_isomer_shift_mm_per_s": -3.17}, "structure": {"cell": {"a": 6.833, "b": 4.227, "c": 8.842, "beta": 101.79}, "sites": [["Au", "2e", 0.1533, 0.25, 0.1961], ["Sb", "2e", 0.5295, 0.25, 0.3723], ["Sb", "2e", 0.7947, 0.25, 0.994], ["Sb", "2e", 0.9447, 0.25, 0.6249], ["S", "2e", 0.3213, 0.25, 0.7474]], "relaxed_in": "r²SCAN+rVV10", "starting_structure": "a calculated one from the Alexandria database"}, "ground_state": {"method": "r²SCAN+rVV10", "program": "dft", "energy_above_hull_meV_per_atom": 109, "magnetic_order": "none"}, "notes_on_the_results": {"notes": ["By Löwdin's projections, Sb1's valence shell holds 1.80 s and 3.06 p electrons, of which the p orbital along the axis of Vzz holds 1.28 electrons, and the two across it 0.89 each on average; Sb2's valence shell holds 1.89 s and 3.16 p electrons, of which the p orbital along the axis of Vzz holds 1.08 electrons, and the two across it 1.04 each on average; Sb3's valence shell holds 1.84 s and 3.15 p electrons, of which the p orbital along the axis of Vzz holds 0.78 electrons, and the two across it 1.18 each on average. These counts move charge from anions to cations, so they compare only between sites with like neighbours, and to about 0.03 electron. In our tests such counts followed large changes of a gradient, but not always those of about 10%. In a few test crystals an s electron was worth about −19 mm/s of shift, and a p electron +1."]}, "run_times": {"this_property": ["r²SCAN+rVV10 single point with electric field gradients, 2 runs (10 atoms): 12 s (768 k-points) and 22 s (1,560 k-points) on 16 vCPUs (AMD EPYC).", "r²SCAN+rVV10 single point (10 atoms, 320 k-points): 18 s on 16 vCPUs (AMD EPYC).", "Together these used 14 vCPU-minutes."]}}